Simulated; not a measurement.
{"formula": "Ta4AlC2S", "space_group": "P-6m2", "property": "electric field gradients and quadrupole couplings", "method": {"name": "r²SCAN", "program": "dft", "known_error": "In our tests on 74 crystals, 83 quadrupole couplings of various elements lay typically 10% from the measured ones, and within 25% four times in five, though small ones can be far off."}, "notes": ["The gradients are for atoms at rest. Vzz is the tensor's principal value of largest size. A coupling is the size of eQVzz/h, for the isotope's tabulated quadrupole moment Q (Stone, IAEA, INDC(NDS)-0833, 2021). A site's number counts its element's sites in the structure's order.", "Spin–orbit coupling is left out, which can move the gradients at and beside Ta. In our tests it moved some heavy elements' by next to nothing, and Bi's in Bi₂Se₃ by over half."], "caution": "Some of these results are doubtful; see the notes after them.", "structure": {"cell": {"a": 3.182, "c": 12.731}, "sites": [["Ta", "2g", 0, 0, 0.3577], ["Ta", "2h", "1/3", "2/3", 0.173], ["Al", "1a", 0, 0, 0], ["C", "2i", "2/3", "1/3", 0.2645], ["S", "1d", "1/3", "2/3", 0.5]], "relaxed_in": "r²SCAN", "starting_structure": "a calculated one from the Open Quantum Materials Database"}, "values": {"sites": {"Ta1": {"Vzz_1e21_V_per_m2": 5.15, "asymmetry": 0.0, "isotope": "181Ta", "quadrupole_coupling_size_MHz": 395, "highest_NQR_line_MHz": 84.6}, "Ta2": {"Vzz_1e21_V_per_m2": 7.31, "asymmetry": 0.0, "isotope": "181Ta", "quadrupole_coupling_size_MHz": 561, "highest_NQR_line_MHz": 120}, "Al": {"Vzz_1e21_V_per_m2": -4.36, "asymmetry": 0.0, "Vzz_axis": "along c", "isotope": "27Al", "quadrupole_coupling_size_MHz": 15.5, "highest_NQR_line_MHz": 4.64}, "C": {"Vzz_1e21_V_per_m2": 0.3, "asymmetry": 0.0}, "S": {"Vzz_1e21_V_per_m2": 5.6, "asymmetry": 0.0, "isotope": "33S", "quadrupole_coupling_size_MHz": 9.41, "highest_NQR_line_MHz": 4.7}}}, "ground_state": {"method": "r²SCAN", "program": "dft", "energy_above_hull_meV_per_atom": 124, "magnetic_order": "none"}, "notes_on_the_results": {"notes": ["By Löwdin's projections, Al's p orbital along the axis of Vzz holds 1.00 electrons, and the two across it 0.67 each on average. These counts move charge from anions to cations, so they compare only between sites with like neighbours, and to about 0.03 electron. In our tests such counts followed large changes of a gradient, but not always those of about 10%.", "At Ta1, Ta2, C and S, a coarser mesh of k-points may change the gradient by up to a quarter, or by 0.04 × 10²¹ V/m² where it is small."]}, "run_times": {"this_property": ["r²SCAN single point with electric field gradients (8 atoms, 4,732 k-points): 11 s on 16 vCPUs (AMD EPYC).", "r²SCAN single point with electric field gradients (8 atoms, 2,000 k-points): 23 s on 4 vCPUs (AMD EPYC).", "r²SCAN single point (8 atoms, 1,024 k-points): 21 s on 4 vCPUs (AMD EPYC).", "Together these used 5.9 vCPU-minutes."]}}